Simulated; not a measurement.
{"formula": "Ba2ZnOsO6", "space_group": "Fm-3m", "property": "a calculation that gave no result", "of": {"calculation": "magnetocrystalline anisotropy", "settings": {"functional": "r2SCAN", "self-consistent": false}}, "method": {"name": "magnetocrystalline anisotropy, for the crystal as relaxed in r²SCAN", "program": "dft"}, "notes": ["The remaining notes are on the crystal's structure and ground state.", "Without a U, r²SCAN can turn an insulating oxide or halide with moments into a metal.", "The magnetic orders were compared without spin–orbit coupling, which is strong on Os, and can change which is lowest.", "r²SCAN can give a metal moments that are too large, or that the real one lacks, and can choose the wrong order."], "caution": "The crystal's structure or ground state is in some doubt; see the notes after the results.", "structure": {"cell": {"a": 8.092}, "sites": [["Ba", "8c", 0.25, 0.25, 0.25], ["Zn", "4a", 0, 0, 0], ["Os", "4b", 0.5, 0.5, 0.5], ["O", "24e", 0.2613, 0, 0]], "relaxed_in": "r²SCAN", "starting_structure": "a calculated one from the Open Quantum Materials Database"}, "ground_state": {"method": "r²SCAN", "program": "dft", "energy_above_hull_meV_per_atom": 0, "magnetic_order": "ferromagnetic"}, "notes_on_the_results": {"notes": ["No orbital moments are given, since the spins' response to spin–orbit coupling could not be solved. By its cubic symmetry the crystal has no anisotropy of second order.", "The remaining notes are on the crystal's structure and ground state.", "The Os ions lie on a symmetry axis and, by a rough count from the net moment, may have their d level partly filled. Uniform strains that split it led to no clearly lower state, but no run started from a Jahn–Teller distortion that alternates from ion to ion. So r²SCAN could have missed a gap that needs such a distortion, or an order of the orbitals or charges."]}, "run_times": {"this_calculation": ["r²SCAN single point with force-theorem magnetic anisotropy, stopped by an error (10 atoms, 7×7×7 k-mesh, spin-polarised): 16 s on 16 vCPUs (AMD EPYC)."]}}